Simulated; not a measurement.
{"formula": "Zr5Si2.25Ga0.75", "space_group": "P6_3/mcm", "property": "random alloy", "of": {"alloy": "Zr5(Si1-xGax)3", "x": 0.25}, "method": {"name": "r²SCAN on a special quasirandom cell of 64 atoms, at 0 K and without the entropy of mixing", "program": "The DFT code, and icet 4.0 for the arrangement", "known_error": "We have no test on such alloys, and in our tests on eight alloys of two metals, the mixing energy missed the measured or fitted one by 17 meV per atom on average, and by 48 in Cu–Au."}, "values": {"mixing_energy_meV_per_atom": -5.5, "interaction_parameter_eV_per_shared_site": -0.078, "formation_energy_eV_per_atom": -0.802, "net_spin_moment_μB_per_atom": 0.0, "density_g_per_cm3": 6.07, "volume_Å3_per_atom": 19.55, "volume_above_vegards_law_percent": -0.1}, "structure": {"cell": {"a": 8.023, "c": 5.611}, "sites": [["Zr", "4d", "1/3", "2/3", 0], ["Zr", "6g", 0.2514, 0, 0.25], [{"Si": 0.75, "Ga": 0.25}, "6g", 0.6114, 0, 0.25]], "relaxed_in": "r²SCAN", "starting_structure": "one between the relaxed Zr5Si3 and Zr5Ga3, both begun in the structure of Zr5Si3, which is a measured one from the Crystallography Open Database"}, "ground_state": {"method": "r²SCAN", "program": "dft", "energy_above_hull_meV_per_atom": 22}, "notes_on_the_results": {"notes": ["Among measured and predicted phases the hull is of Zr2Si (I4/mcm), ZrGa (I4_1/amd) and Zr3Si2 (P4/mbm), and lies 28 meV per atom below the end members in this structure, from which the mixing energy is taken.", "The mixing energy takes the end members on the cell's own k-points, and would be −5.1 meV per atom with them on their usual meshes. In our tests on small cells of metals, the k-points left errors of up to 4 meV per atom in the mixing energy.", "The cell's spins were started in the ferromagnetic order that was found for Zr5Ga3. No other start was tried, so a lower state may exist, and a real alloy's spins may be disordered. The mixing energy is taken from each end member's own lowest state, which for Zr5Si3 has no moments.", "The cell ended with next to no moment.", "The structure is the supercell's average, in Zr5Si3's symmetry, and the atoms lie up to 0.07 Å from its sites. A learned potential took the relaxation's first steps, and DFT finished it.", "The formation energy is relative to ω-Zr (lower in r²SCAN than its usual form), diamond Si and α-Ga."]}, "run_times": {"this_property": ["r²SCAN single point, 9 runs (16 atoms): from 9 s (175 k-points, light settings) to 72 s (175 k-points, spin-polarised, light settings) on 4 vCPUs, summing to 3.3 min.", "r²SCAN single point, 4 runs: from 18 s (16 atoms, 441 k-points) to 32 s (32 atoms, 100 k-points, spin-polarised, light settings) on 16 vCPUs, summing to 1.7 min.", "r²SCAN relaxation (16 atoms, 175 k-points, 4 steps): 18 s on 4 vCPUs (Intel Xeon 6975P-C).", "r²SCAN single point with band energies (16 atoms, 175 k-points, bands at 96 k-points): 31 s on 4 vCPUs (AMD EPYC).", "The learned potential PET-MAD, first guess at the structure, which DFT may not use (16 atoms): 14 s on 4 vCPUs (AMD EPYC).", "r²SCAN single point, 10 runs (16 atoms): from 16 s (150 k-points, light settings) to 96 s (150 k-points, spin-polarised, light settings) on 4 vCPUs, summing to 7.4 min.", "r²SCAN single point, 23 runs: from 12 s (16 atoms, 150 k-points, spin-polarised, light settings) to 5.7 min (64 atoms, 75 k-points) on 16 vCPUs, summing to 26 min.", "r²SCAN relaxation, 5 runs: from 5 s (16 atoms, 175 k-points, 5 steps) to 23 min (64 atoms, 40 k-points, spin-polarised, 4 steps) on 16 vCPUs, summing to 45 min.", "r²SCAN single point with band energies (16 atoms, 324 k-points, bands at 78 k-points, spin-polarised): 16 s on 16 vCPUs (AMD EPYC).", "The learned potential PET-OMat, relaxations of the shaken end members, with the choice of their supercell (64 atoms): 22 s on 4 vCPUs (AMD EPYC).", "icet and the learned potential PET-OMat, search for a special quasirandom structure, and its relaxation to start DFT from (64 atoms): 21 s on 4 vCPUs (AMD EPYC).", "Together these used 20 vCPU-hours.", "Its runs, timed or not, include those on its pure end members."]}}